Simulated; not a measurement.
{"series": "A free film of a compound in the phase tetragonal (P4₂/nmc) with (101) faces, 5 layers of cations thick, at its crystal's own lattice, with 5 × (H2O taken up) on each face of the cell", "what_changes": "the compound", "about": "These values are gathered from the members' own records, and the series may have further members that aren't given here. A pair of members is compared in the methods that have both. The methods disagree on it if two put it in opposite orders, each by more than any stated margin, and it's otherwise too close to tell if one is within that margin. Signs are counted likewise. A percentage is null where the mean size is within the margin. Agreement between methods doesn't show that they're right.", "quantities": [{"quantity": "the mean surface energy of its two faces, against free H2O at 0 K, in J/m²", "methods_and_checks": ["Single points, in VASP unless another code is named, on r²SCAN+rVV10 structures that the learned potential PET-MAD searched, at 0 K with static nuclei. One-shot HSE06 is HSE06's energy and levels on r²SCAN+rVV10's orbitals, without self-consistency. r²SCAN+rVV10's adsorption energies of water, with no vibrations, against 10 heats measured on oxides' powders: 39% off on average (our mark is 25%), and 10 are too large in size; the changes between them are 59% off (mark 50%), and 26 of 33 go the right way. This missed our marks. r²SCAN+rVV10's adsorption energies of water and ammonia, with no vibrations, against 6 from thermal desorption off single faces of TiO2 and MgO: 24% off on average (our mark is 25%), and 5 are too large in size; the changes between them are 40% off (mark 50%), and 6 of 6 go the right way. This met our marks. r²SCAN+rVV10's surface energies with water, against 7 measured on powders: 62% off on average (our mark is 25%), and 0 are too large in size; the changes between them are 92% off (mark 50%), and 13 of 17 go the right way. This missed our marks. A search with twice the effort, from another seed, found a lower form, by over 0.02 J/m², in 3 of 34 films with an ending or moved ions that keep their phase. The largest gain was 0.09 J/m², or 8% of their mean surface energy. The records give the forms so found, but a film with no such start may have missed as much."], "members": [{"member": "HfO2", "note": "A film that we count as having left this phase is 0.13 J/m² lower in r²SCAN+rVV10. Any faces with which it leaves its phase are passed over, so its faces needn't be those that it has at other thicknesses. The bare film that its change counts from is only metastable, 0.09 J/m² over one that has left the phase, in r²SCAN+rVV10. Some of its molecules are on no cation, and its levels depend on how those are turned, so they aren't compared.", "r²SCAN+rVV10": -0.574, "r²SCAN": -0.569, "PBEsol": -0.628, "LDA": -1.09, "one-shot HSE06": -0.379}, {"member": "ZrO2", "note": "Some of its molecules are on no cation, and its levels depend on how those are turned, so they aren't compared.", "r²SCAN+rVV10": -0.561, "r²SCAN": -0.552, "PBEsol": -0.599, "LDA": -1.026, "one-shot HSE06": -0.361}, {"member": "Hf0.5Zr0.5O2", "note": "A film that we count as having left this phase is 0.05 J/m² lower in r²SCAN+rVV10. The bare film that its change counts from is only metastable, 0.03 J/m² over one that has left the phase, in r²SCAN+rVV10. Some of its molecules are on no cation, and its levels depend on how those are turned, so they aren't compared.", "r²SCAN+rVV10": -0.561, "r²SCAN": -0.561, "PBEsol": -0.614, "LDA": -1.045, "one-shot HSE06": -0.379}], "agreement": {"margin": 0.02, "all methods": {"on_each_member's_sign": {"agree": 3, "disagree": 0}, "on_each_pair's_order": {"agree": 0, "disagree": 0, "too_close_to_tell": 3}}, "r²SCAN against r²SCAN+rVV10": {"on_each_member's_sign": {"agree": 3, "disagree": 0}, "on_each_pair's_order": {"agree": 0, "disagree": 0, "too_close_to_tell": 3}, "mean_difference": 0.00467, "mean_absolute_difference_as_percent_of_the_mean_size": 0.8, "mean_absolute_difference_in_changes_between_members_as_percent_of_their_mean_size": null}, "PBEsol against r²SCAN+rVV10": {"on_each_member's_sign": {"agree": 3, "disagree": 0}, "on_each_pair's_order": {"agree": 0, "disagree": 0, "too_close_to_tell": 3}, "mean_difference": -0.0483, "mean_absolute_difference_as_percent_of_the_mean_size": 8.5, "mean_absolute_difference_in_changes_between_members_as_percent_of_their_mean_size": null}, "LDA against r²SCAN+rVV10": {"on_each_member's_sign": {"agree": 3, "disagree": 0}, "on_each_pair's_order": {"agree": 0, "disagree": 0, "too_close_to_tell": 3}, "mean_difference": -0.488, "mean_absolute_difference_as_percent_of_the_mean_size": 86.4, "mean_absolute_difference_in_changes_between_members_as_percent_of_their_mean_size": null}, "one-shot HSE06 against r²SCAN+rVV10": {"on_each_member's_sign": {"agree": 3, "disagree": 0}, "on_each_pair's_order": {"agree": 0, "disagree": 0, "too_close_to_tell": 3}, "mean_difference": 0.192, "mean_absolute_difference_as_percent_of_the_mean_size": 34.0, "mean_absolute_difference_in_changes_between_members_as_percent_of_their_mean_size": null}}}, {"quantity": "the film's energy over the compound's usual crystal, against free H2O at 0 K, in meV per cation", "methods_and_checks": ["Single points, in VASP unless another code is named, on r²SCAN+rVV10 structures that the learned potential PET-MAD searched, at 0 K with static nuclei. One-shot HSE06 is HSE06's energy and levels on r²SCAN+rVV10's orbitals, without self-consistency. r²SCAN+rVV10's adsorption energies of water, with no vibrations, against 10 heats measured on oxides' powders: 39% off on average (our mark is 25%), and 10 are too large in size; the changes between them are 59% off (mark 50%), and 26 of 33 go the right way. This missed our marks. r²SCAN+rVV10's adsorption energies of water and ammonia, with no vibrations, against 6 from thermal desorption off single faces of TiO2 and MgO: 24% off on average (our mark is 25%), and 5 are too large in size; the changes between them are 40% off (mark 50%), and 6 of 6 go the right way. This met our marks. r²SCAN+rVV10's surface energies with water, against 7 measured on powders: 62% off on average (our mark is 25%), and 0 are too large in size; the changes between them are 92% off (mark 50%), and 13 of 17 go the right way. This missed our marks. A search with twice the effort, from another seed, found a lower form, by over 0.02 J/m², in 3 of 34 films with an ending or moved ions that keep their phase. The largest gain was 0.09 J/m², or 8% of their mean surface energy. The records give the forms so found, but a film with no such start may have missed as much."], "members": [{"member": "HfO2", "note": "A film that we count as having left this phase is 0.13 J/m² lower in r²SCAN+rVV10. Any faces with which it leaves its phase are passed over, so its faces needn't be those that it has at other thicknesses. The bare film that its change counts from is only metastable, 0.09 J/m² over one that has left the phase, in r²SCAN+rVV10. Some of its molecules are on no cation, and its levels depend on how those are turned, so they aren't compared.", "r²SCAN+rVV10": -32.4, "r²SCAN": -11.2, "PBEsol": -40.3, "LDA": -189.6, "one-shot HSE06": 49.8}, {"member": "ZrO2", "note": "Some of its molecules are on no cation, and its levels depend on how those are turned, so they aren't compared.", "r²SCAN+rVV10": -98.4, "r²SCAN": -76.8, "PBEsol": -91.3, "LDA": -236.6, "one-shot HSE06": -5.9}, {"member": "Hf0.5Zr0.5O2", "note": "A film that we count as having left this phase is 0.05 J/m² lower in r²SCAN+rVV10. The bare film that its change counts from is only metastable, 0.03 J/m² over one that has left the phase, in r²SCAN+rVV10. Some of its molecules are on no cation, and its levels depend on how those are turned, so they aren't compared.", "r²SCAN+rVV10": -63.1, "r²SCAN": -43.6, "PBEsol": -66.1, "LDA": -209.4, "one-shot HSE06": 19.2}], "agreement": {"margin": 3.0, "all methods": {"on_each_member's_sign": {"agree": 1, "disagree": 2}, "on_each_pair's_order": {"agree": 3, "disagree": 0}}, "r²SCAN against r²SCAN+rVV10": {"on_each_member's_sign": {"agree": 3, "disagree": 0}, "on_each_pair's_order": {"agree": 3, "disagree": 0}, "mean_difference": 20.8, "mean_absolute_difference_as_percent_of_the_mean_size": 32.1, "mean_absolute_difference_in_changes_between_members_as_percent_of_their_mean_size": 3.2}, "PBEsol against r²SCAN+rVV10": {"on_each_member's_sign": {"agree": 3, "disagree": 0}, "on_each_pair's_order": {"agree": 3, "disagree": 0}, "mean_difference": -1.27, "mean_absolute_difference_as_percent_of_the_mean_size": 9.3, "mean_absolute_difference_in_changes_between_members_as_percent_of_their_mean_size": 22.7}, "LDA against r²SCAN+rVV10": {"on_each_member's_sign": {"agree": 3, "disagree": 0}, "on_each_pair's_order": {"agree": 3, "disagree": 0}, "mean_difference": -147.0, "mean_absolute_difference_as_percent_of_the_mean_size": 227.8, "mean_absolute_difference_in_changes_between_members_as_percent_of_their_mean_size": 28.8}, "one-shot HSE06 against r²SCAN+rVV10": {"on_each_member's_sign": {"agree": 1, "disagree": 2}, "on_each_pair's_order": {"agree": 3, "disagree": 0}, "mean_difference": 85.7, "mean_absolute_difference_as_percent_of_the_mean_size": 132.5, "mean_absolute_difference_in_changes_between_members_as_percent_of_their_mean_size": 15.6}}}, {"quantity": "the energy of the change from the bare film, against free H2O at 0 K, in eV for each (H2O taken up)", "methods_and_checks": ["Single points, in VASP unless another code is named, on r²SCAN+rVV10 structures that the learned potential PET-MAD searched, at 0 K with static nuclei. One-shot HSE06 is HSE06's energy and levels on r²SCAN+rVV10's orbitals, without self-consistency. r²SCAN+rVV10's adsorption energies of water, with no vibrations, against 10 heats measured on oxides' powders: 39% off on average (our mark is 25%), and 10 are too large in size; the changes between them are 59% off (mark 50%), and 26 of 33 go the right way. This missed our marks. r²SCAN+rVV10's adsorption energies of water and ammonia, with no vibrations, against 6 from thermal desorption off single faces of TiO2 and MgO: 24% off on average (our mark is 25%), and 5 are too large in size; the changes between them are 40% off (mark 50%), and 6 of 6 go the right way. This met our marks. r²SCAN+rVV10's surface energies with water, against 7 measured on powders: 62% off on average (our mark is 25%), and 0 are too large in size; the changes between them are 92% off (mark 50%), and 13 of 17 go the right way. This missed our marks. A search with twice the effort, from another seed, found a lower form, by over 0.02 J/m², in 3 of 34 films with an ending or moved ions that keep their phase. The largest gain was 0.09 J/m², or 8% of their mean surface energy. The records give the forms so found, but a film with no such start may have missed as much."], "members": [{"member": "HfO2", "note": "A film that we count as having left this phase is 0.13 J/m² lower in r²SCAN+rVV10. Any faces with which it leaves its phase are passed over, so its faces needn't be those that it has at other thicknesses. The bare film that its change counts from is only metastable, 0.09 J/m² over one that has left the phase, in r²SCAN+rVV10. Some of its molecules are on no cation, and its levels depend on how those are turned, so they aren't compared.", "r²SCAN+rVV10": -1.189, "r²SCAN": -1.052, "PBEsol": -1.043, "LDA": -1.433, "one-shot HSE06": -0.883}, {"member": "ZrO2", "note": "Some of its molecules are on no cation, and its levels depend on how those are turned, so they aren't compared.", "r²SCAN+rVV10": -1.148, "r²SCAN": -1.016, "PBEsol": -1.016, "LDA": -1.384, "one-shot HSE06": -0.863}, {"member": "Hf0.5Zr0.5O2", "note": "A film that we count as having left this phase is 0.05 J/m² lower in r²SCAN+rVV10. The bare film that its change counts from is only metastable, 0.03 J/m² over one that has left the phase, in r²SCAN+rVV10. Some of its molecules are on no cation, and its levels depend on how those are turned, so they aren't compared.", "r²SCAN+rVV10": -1.164, "r²SCAN": -1.034, "PBEsol": -1.03, "LDA": -1.401, "one-shot HSE06": -0.877}], "agreement": {"margin": 0.03, "all methods": {"on_each_member's_sign": {"agree": 3, "disagree": 0}, "on_each_pair's_order": {"agree": 0, "disagree": 0, "too_close_to_tell": 3}}, "r²SCAN against r²SCAN+rVV10": {"on_each_member's_sign": {"agree": 3, "disagree": 0}, "on_each_pair's_order": {"agree": 1, "disagree": 0, "too_close_to_tell": 2}, "mean_difference": 0.133, "mean_absolute_difference_as_percent_of_the_mean_size": 11.4, "mean_absolute_difference_in_changes_between_members_as_percent_of_their_mean_size": null}, "PBEsol against r²SCAN+rVV10": {"on_each_member's_sign": {"agree": 3, "disagree": 0}, "on_each_pair's_order": {"agree": 0, "disagree": 0, "too_close_to_tell": 3}, "mean_difference": 0.137, "mean_absolute_difference_as_percent_of_the_mean_size": 11.8, "mean_absolute_difference_in_changes_between_members_as_percent_of_their_mean_size": null}, "LDA against r²SCAN+rVV10": {"on_each_member's_sign": {"agree": 3, "disagree": 0}, "on_each_pair's_order": {"agree": 1, "disagree": 0, "too_close_to_tell": 2}, "mean_difference": -0.239, "mean_absolute_difference_as_percent_of_the_mean_size": 20.5, "mean_absolute_difference_in_changes_between_members_as_percent_of_their_mean_size": null}, "one-shot HSE06 against r²SCAN+rVV10": {"on_each_member's_sign": {"agree": 3, "disagree": 0}, "on_each_pair's_order": {"agree": 0, "disagree": 0, "too_close_to_tell": 3}, "mean_difference": 0.293, "mean_absolute_difference_as_percent_of_the_mean_size": 25.1, "mean_absolute_difference_in_changes_between_members_as_percent_of_their_mean_size": null}}}, {"quantity": "the mean surface stress, in N/m", "methods_and_checks": ["Single points, in VASP unless another code is named, on r²SCAN+rVV10 structures that the learned potential PET-MAD searched, at 0 K with static nuclei. One-shot HSE06 is HSE06's energy and levels on r²SCAN+rVV10's orbitals, without self-consistency. It hasn't been checked against measurements. A search with twice the effort, from another seed, found a lower form, by over 0.02 J/m², in 3 of 34 films with an ending or moved ions that keep their phase. The largest gain was 0.09 J/m², or 8% of their mean surface energy. The records give the forms so found, but a film with no such start may have missed as much."], "members": [{"member": "HfO2", "note": "A film that we count as having left this phase is 0.13 J/m² lower in r²SCAN+rVV10. Any faces with which it leaves its phase are passed over, so its faces needn't be those that it has at other thicknesses. The bare film that its change counts from is only metastable, 0.09 J/m² over one that has left the phase, in r²SCAN+rVV10. Some of its molecules are on no cation, and its levels depend on how those are turned, so they aren't compared.", "r²SCAN+rVV10": -1.56}, {"member": "ZrO2", "note": "Some of its molecules are on no cation, and its levels depend on how those are turned, so they aren't compared.", "r²SCAN+rVV10": -0.06}, {"member": "Hf0.5Zr0.5O2", "note": "A film that we count as having left this phase is 0.05 J/m² lower in r²SCAN+rVV10. The bare film that its change counts from is only metastable, 0.03 J/m² over one that has left the phase, in r²SCAN+rVV10. Some of its molecules are on no cation, and its levels depend on how those are turned, so they aren't compared.", "r²SCAN+rVV10": -0.43}]}]}